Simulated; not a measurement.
{"formula": "La2Ir2AsPO2", "space_group": "P4mm", "property": "optical response and colour of a metal", "method": {"name": "r²SCAN", "program": "dft", "known_error": "In our tests on 21 metals, its reflectance near 633 nm missed the measured one by 4 percentage points in the median, but by 19 to 28 in copper, TiN and AuAl₂, and in an earlier test by 38 in VN."}, "notes": ["The spectrum is that of independent particles, without local fields or spin–orbit coupling. The free electrons' damping isn't calculated, but taken as 0.1 eV. The transitions between bands are smeared by 0.1 eV, and their lifetimes, which would smooth peaks and dips, are left out.", "A reflectance is a flat surface's at normal incidence, and the colour is that of its mirror reflection in daylight. They and ε are means over polarisations. The film is free-standing and has that mean ε, and the sunlight is AM1.5G. The sphere is far smaller than the wavelength, and a value for a range is a mean over photon energy. The dip is the lowest clear local minimum from 390 to 750 nm, and its place is only rough.", "r²SCAN misplaces the f levels of La, so the transitions from or to them are unreliable.", "The lowest plasmon is taken as the first energy at which ε₁ rises through zero with an ε₂ under 2, or under 5 if that zero is sharp. The strongest peak of energy loss can lie far higher."], "structure": {"cell": {"a": 4.038, "c": 8.722}, "sites": [["La", "1a", 0, 0, 0], ["La", "1b", 0.5, 0.5, 0.2844], ["Ir", "2c", 0.5, 0, 0.6574], ["As", "1a", 0, 0, 0.491], ["P", "1b", 0.5, 0.5, 0.7956], ["O", "2c", 0.5, 0, 0.1449]], "relaxed_in": "r²SCAN", "starting_structure": "a calculated one from the Open Quantum Materials Database"}, "values": {"unscreened_plasma_energy_of_free_electrons_eV": 3.18, "least_unscreened_plasma_energy_over_polarisations_eV": 0.67, "polarisation_of_plasmon_and_onset": "across c", "lowest_plasmon_eV": 4.35, "interband_onset_eV": null, "width_of_clear_window_above_plasmon_eV": 0.0, "reflectance_percent": {"450 nm": 35, "550 nm": 34, "633 nm": 30, "650 nm": 30}, "permittivity_at_633_nm": {"ε1": 8.6, "ε2": 4.8}, "dip_in_reflectance": {"wavelength_nm": 400, "reflectance_percent": 32}, "interband_ε2": {"0.5 eV": 0.27, "0.75 eV": 3.4, "1 eV": 4.1, "1.25 eV": 6.0, "1.5 eV": 6.6, "2 eV": 4.7, "3 eV": 8.6, "5 eV": 6.0}, "colour_CIELAB": {"L*": 65, "a*": -6, "b*": -2, "C*": 7}, "sunlight_absorbed_by_an_opaque_piece_percent": 64, "daylight_through_a_10_nm_film_percent": 46, "width_of_hyperbolic_range_eV": 0.46, "absorption_of_a_small_sphere_in_water_um2_per_um3": {"400 to 700 nm": 10, "700 to 1350 nm": 6.6}, "mean_interband_ε2_from_800_to_2500_nm": 4.3}, "ground_state": {"method": "r²SCAN", "program": "dft", "energy_above_hull_meV_per_atom": 0, "magnetic_order": "none"}, "notes_on_the_results": {"notes": ["The free electrons' plasma energy is 3.18 eV (3.9 across c and 0.7 along c). The plasmon is given for light polarised across c, where the crystal conducts best. That polarisation's ε₁ first rises through zero at 0.98 eV, but with an ε₂ of 7.0 that is too damped to count as a plasmon. The lowest zero that is sharp, or has little loss, is the plasmon at 4.35 eV. By axis, the lowest plasmons are: 4.35 eV (a zero at 0.98 eV is too damped) across c and none under 8 eV (a zero at 0.20 eV is too damped) along c.", "Up to 8 eV, the mean ε₂ of the transitions between bands has local peaks of 6.6 at 1.5 eV, 12 at 2.5 eV, 11 at 3.6 eV and 7.2 at 5.7 eV. For light polarised across c, the ε₂ of the transitions between bands is already over 1 at 0.3 eV, the lowest energy that is looked at, so no onset is given. But it falls under 1 higher up. Counting only energies below 5 eV, it stays there longest from 0.33 eV, and that stretch ends at 0.56 eV. It is over 1 at the plasmon, so no clear window, in which it would stay under 1, opens there.", "Between 0.5 and 5 eV, a small sphere of it in water absorbs with its most prominent peak at 4.32 eV, where its cross-section for each volume is 49 μm² per μm³ and ε is −0.36 + 5.1i for the polarisation that absorbs most. The sphere's plasmon needs ε₁ near −3.5 and a small ε₂.", "From 0.3 eV, the lowest energy that is looked at, to 0.76 eV the crystal is hyperbolic: ε₁ is negative for one polarisation and positive for another, and in both larger in size than ε₂. The loss matters least at 0.48 eV, where ε is −47 + 13i across c and 7.9 + 0.39i along c. Its upper end is set by the negative ε₁, and just beyond it ε is −8.2 + 8.4i across c."]}, "run_times": {"this_property": ["r²SCAN single point with independent-particle optics (8 atoms, 432 k-points, 77 empty bands, k·p interpolation between the k-points): 17 min on 4 vCPUs (AMD EPYC)."]}}